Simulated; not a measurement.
{"material": "amorphous SiO₂/largely crystalline HfO₂ with an oxide layer of 75% Na and 25% Ta", "family": "dipole layers between amorphous silica and largely crystalline hafnia", "design": {"dopant": "Na", "codopant": "Ta", "share": 25}, "added_cations_1e14_per_cm2": {"Na": 5.44, "Ta": 1.81}, "method": "Learned potentials made this structure. NEP89 quenched the two films, and PET-MAD relaxed them, and then, with every mass set to 25 u, melted the middle of the stack at 5000 K, held it at 3200 K for 4.5 ps, cooled it to 1400 K in 9 ps and then to 100 K, and relaxed it. r²SCAN at 500 eV (PAW, Γ point, dipole correction) then relaxed it for up to 12 steps, towards 0.12 eV/Å. Atoms tagged 0 stayed where the potentials put them, and those tagged 2 moved as one body. The undoped stacks' and crystalline oxides' values were calculated beforehand in the DFT code, with the same PAW files. A threshold shift is the vacuum step of a blank, which is the same stack with a layer of HfO₂, less this stack's.", "check_against_measurements": "This method missed its check: for six elements, differences between mean shifts were 0.32 V off, where 0.25 was allowed and predicting no change gives 0.44. That supports a large change's direction, and not its size. The other quantities are unchecked. No measured shift was compared for Na.", "limits": "There is no silicon channel, gate metal or fixed charge, and the layer was put at the interface by hand. The potentials have no explicit long-range electrostatics. PET-MAD's energies favour large dipoles more than r²SCAN's do, so it probably exaggerates differences between layers. The slab's free faces can set its gap. The melt's height is fixed by an assumed volume for each oxide, which the added thickness mostly repeats.", "note": "This is one small glass. Its step scatters from glass to glass by 0.6 to 1.2 V, depending on the layer, so only the mean of many is a prediction. A state's shares are as the DFT code divides it among the atoms, and another division would give other shares.", "zero_of_the_shifts": "The blank only adds HfO₂ to HfO₂, which should shift nothing, yet its vacuum step lies 0.26 ± 0.05 V from that of the stack with no layer, for an unknown cause. So the zero of these shifts is unsure by about that much, and those from the blank were mostly more negative than the measured ones.", "threshold_shift_of_all_cells_V": {"mean": -1.334, "standard_error": 0.088, "cells": 127, "mean_from_the_stack_with_no_layer": -1.066}, "r2SCAN": {"vacuum_step_hafnia_less_silica_eV": 0.678, "slab_gap_eV": 3.787, "highest_filled_state_shares": {"Si": 0.0, "O": 0.92, "Hf": 0.06, "Ta": 0.01, "Na": 0.0}, "lowest_empty_state_shares": {"Si": 0.19, "O": 0.64, "Hf": 0.06, "Ta": 0.01, "Na": 0.1}, "threshold_shift_V": -2.218, "largest_force_left_eV_per_angstrom": 0.112, "dopants": {"Na": {"effective_coordination_number": 4.03, "oxygen_bond_angstrom": 2.395, "share_of_its_oxygens_on_Si": 0.5, "share_of_its_oxygens_on_Hf": 0.62}, "Ta": {"effective_coordination_number": 5.16, "oxygen_bond_angstrom": 1.948, "share_of_its_oxygens_on_Si": 0.0, "share_of_its_oxygens_on_Hf": 1.0}}, "Si_O_Si_bridges": 46, "oxygens_on_one_Si": 5, "O_O_bonds": 0}, "structure_from_the_learned_potentials": {"cell_angstrom": [10.5, 10.5, 29.0], "elements": "Si O Si O O O O Si Si Si O Si Si O O O O O Si O O O Si Si O O Si O O Si Si O Si O O O O O Si O O Si O O O O O Si Si O O O O Si Si O O O O O O Si Si O O O O Si O Si O O O Hf Hf O Hf Hf O Hf Hf O O O O O O O O O Hf Hf Hf O O O O O O O Hf Hf Hf Hf O O O O Hf O O O Hf O O Hf O O O O O Hf O O O O O Hf O O O O Hf O Hf Hf Hf Hf O O O O O Hf Ta O Na O Na O O O Ta Na Na O O Na O Na", "tags": "1111100100001101100111010101011000010011100001010010110000011100101110112221112112112111112221111212111212121111121222121121221211121111121112211111111111111111", "positions_angstrom": [[6.444, 6.809, 9.802], [1.824, 1.846, 14.327], [1.831, 4.301, 10.841], [1.988, 3.348, 12.139], [7.055, 0.351, 9.669], [4.228, 0.771, 6.136], [3.615, 0.023, 8.491], [0.036, 6.665, 10.283], [8.544, 1.323, 6.252], [1.654, 8.799, 6.756], [7.317, 7.693, 6.233], [6.32, 3.353, 6.288], [8.23, 5.694, 11.741], [6.892, 2.732, 10.498], [10.498, 6.438, 8.677], [6.688, 5.877, 11.132], [8.995, 6.688, 10.713], [3.289, 8.769, 6.587], [4.272, 9.977, 7.106], [6.706, 8.329, 10.149], [7.675, 9.855, 11.949], [0.753, 4.127, 17.343], [1.027, 1.058, 5.968], [5.678, 2.685, 9.392], [3.034, 5.487, 8.153], [4.511, 1.793, 10.046], [7.544, 6.204, 6.876], [1.362, 7.913, 13.31], [8.376, 9.32, 8.116], [3.605, 0.564, 11.017], [7.7, 2.81, 11.918], [3.107, 3.1, 7.262], [0.102, 6.146, 7.098], [7.594, 2.522, 5.704], [7.888, 10.376, 5.836], [8.846, 1.622, 12.153], [9.104, 5.886, 6.569], [1.35, 9.315, 8.298], [2.884, 2.454, 13.268], [2.13, 0.884, 10.156], [0.675, 5.396, 11.073], [2.081, 4.222, 7.798], [1.308, 1.248, 7.573], [0.946, 4.78, 6.79], [2.177, 1.953, 5.189], [2.628, 9.605, 11.664], [8.712, 1.345, 7.896], [6.513, 9.787, 10.773], [7.343, 9.203, 6.836], [6.665, 4.953, 6.296], [6.741, 2.888, 13.203], [1.139, 9.95, 5.709], [4.962, 10.02, 11.09], [4.055, 5.375, 9.4], [8.544, 0.18, 9.02], [5.803, 9.532, 7.228], [6.145, 2.661, 7.767], [0.892, 7.412, 6.448], [7.179, 6.339, 8.455], [8.62, 4.128, 11.664], [1.596, 3.73, 9.313], [9.139, 0.075, 11.736], [2.012, 0.276, 8.684], [4.918, 3.121, 5.451], [3.23, 5.183, 10.793], [10.025, 1.533, 5.607], [3.656, 1.322, 12.44], [1.224, 8.923, 12.093], [5.152, 4.242, 9.383], [3.613, 2.255, 5.962], [4.821, 6.792, 9.511], [9.629, 0.075, 10.168], [1.943, 9.849, 21.962], [8.949, 8.178, 23.092], [0.21, 5.741, 21.484], [1.88, 1.891, 19.114], [8.894, 2.845, 20.866], [8.628, 5.607, 15.098], [8.958, 4.752, 21.989], [4.97, 5.892, 15.995], [5.398, 7.76, 19.231], [7.199, 6.933, 23.22], [9.224, 7.664, 17.805], [7.244, 1.41, 20.738], [5.447, 1.786, 22.666], [10.499, 1.237, 20.695], [7.488, 10.085, 15.965], [7.225, 6.734, 19.628], [5.38, 7.219, 17.313], [5.439, 1.52, 18.69], [3.69, 0.45, 22.499], [7.191, 0.45, 22.511], [5.446, 8.186, 23.086], [3.775, 9.182, 19.23], [3.723, 3.793, 20.356], [0.148, 9.151, 19.683], [6.794, 9.262, 19.12], [3.701, 9.372, 23.802], [1.696, 7.328, 17.416], [8.949, 1.782, 22.682], [0.14, 0.585, 18.781], [1.847, 0.467, 15.969], [3.526, 0.677, 18.719], [3.71, 5.745, 21.482], [4.744, 4.066, 16.578], [1.948, 1.786, 22.664], [9.173, 2.329, 18.72], [1.938, 7.279, 21.285], [0.089, 6.014, 17.632], [3.771, 1.286, 20.694], [9.582, 3.722, 15.06], [8.884, 10.212, 18.042], [1.96, 2.881, 20.93], [5.46, 4.758, 21.979], [3.233, 1.438, 16.872], [0.188, 0.448, 22.509], [5.44, 7.278, 21.28], [3.699, 6.931, 23.223], [7.643, 2.595, 16.533], [0.195, 9.368, 23.811], [8.119, 7.539, 15.457], [6.978, 0.94, 17.484], [7.189, 9.371, 23.811], [0.448, 6.373, 19.551], [1.958, 4.756, 21.981], [0.2, 6.927, 23.229], [0.123, 9.344, 15.615], [7.214, 5.742, 21.482], [0.126, 6.339, 15.533], [8.826, 5.019, 17.181], [8.486, 6.173, 13.206], [5.448, 9.851, 21.95], [5.824, 3.005, 15.18], [1.748, 10.089, 17.935], [1.749, 7.719, 15.267], [8.576, 8.412, 19.545], [5.53, 2.757, 20.832], [1.945, 8.181, 23.091], [3.624, 6.569, 19.572], [7.183, 3.889, 20.364], [0.208, 3.803, 20.512], [8.952, 7.275, 21.284], [8.943, 9.845, 21.965], [1.958, 8.071, 19.292], [8.921, 8.947, 16.344], [6.572, 5.096, 15.019], [1.532, 4.406, 15.039], [0.1, 1.489, 16.66], [2.997, 3.639, 17.926], [0.813, 8.012, 10.736], [4.03, 3.346, 13.987], [10.433, 9.954, 12.47], [9.563, 3.165, 16.966], [10.068, 1.795, 14.076], [5.156, 9.815, 14.971], [3.252, 6.366, 15.121], [2.863, 9.394, 15.303], [3.141, 8.218, 9.97], [5.647, 1.234, 15.928], [5.101, 4.41, 12.225]]}, "structure_after_r2SCAN": {"cell_angstrom": [10.5, 10.5, 29.0], "elements": "Si O Si O O O O Si Si Si O Si Si O O O O O Si O O O Si Si O O Si O O Si Si O Si O O O O O Si O O Si O O O O O Si Si O O O O Si Si O O O O O O Si Si O O O O Si O Si O O O Hf Hf O Hf Hf O Hf Hf O O O O O O O O O Hf Hf Hf O O O O O O O Hf Hf Hf Hf O O O O Hf O O O Hf O O Hf O O O O O Hf O O O O O Hf O O O O Hf O Hf Hf Hf Hf O O O O O Hf Ta O Na O Na O O O Ta Na Na O O Na O Na", "tags": "1111100100001101100111010101011000010011100001010010110000011100101110112221112112112111112221111212111212121111121222121121221211121111121112211111111111111111", "positions_angstrom": [[6.421, 6.906, 9.761], [1.591, 2.201, 14.242], [1.79, 4.454, 10.796], [1.9, 3.508, 12.066], [7.033, 0.395, 9.621], [4.228, 0.771, 6.136], [3.615, 0.023, 8.491], [-0.006, 6.799, 10.26], [8.544, 1.323, 6.252], [1.654, 8.799, 6.756], [7.317, 7.693, 6.233], [6.32, 3.353, 6.288], [8.168, 5.878, 11.723], [6.866, 2.818, 10.516], [10.498, 6.438, 8.677], [6.626, 6.0, 11.105], [8.937, 6.791, 10.622], [3.289, 8.769, 6.587], [4.272, 9.977, 7.106], [6.626, 8.432, 10.131], [7.641, 9.98, 11.933], [0.444, 4.849, 17.32], [1.027, 1.058, 5.968], [5.663, 2.745, 9.405], [3.034, 5.487, 8.153], [4.47, 1.877, 10.037], [7.544, 6.204, 6.876], [1.277, 8.125, 13.311], [8.376, 9.32, 8.116], [3.549, 0.691, 11.059], [7.592, 3.0, 11.971], [3.107, 3.1, 7.262], [0.102, 6.146, 7.098], [7.594, 2.522, 5.704], [7.888, 10.376, 5.836], [8.731, 1.79, 12.205], [9.104, 5.886, 6.569], [1.35, 9.315, 8.298], [2.758, 2.696, 13.244], [2.113, 0.959, 10.117], [0.658, 5.56, 11.058], [2.081, 4.222, 7.798], [1.308, 1.248, 7.573], [0.946, 4.78, 6.79], [2.177, 1.953, 5.189], [2.577, 9.748, 11.674], [8.712, 1.345, 7.896], [6.47, 9.897, 10.777], [7.343, 9.203, 6.836], [6.665, 4.953, 6.296], [6.627, 3.176, 13.238], [1.139, 9.95, 5.709], [4.932, 10.161, 11.137], [4.067, 5.432, 9.376], [8.544, 0.18, 9.02], [5.803, 9.532, 7.228], [6.145, 2.661, 7.767], [0.892, 7.412, 6.448], [7.179, 6.339, 8.455], [8.546, 4.309, 11.731], [1.557, 3.802, 9.305], [9.079, 0.259, 11.765], [2.012, 0.276, 8.684], [4.918, 3.121, 5.451], [3.215, 5.31, 10.755], [10.025, 1.533, 5.607], [3.526, 1.514, 12.454], [1.144, 9.102, 12.078], [5.159, 4.305, 9.34], [3.613, 2.255, 5.962], [4.811, 6.864, 9.423], [9.59, 0.206, 10.195], [1.62, 10.725, 21.9], [8.626, 9.053, 23.03], [-0.114, 6.617, 21.422], [1.571, 2.689, 19.056], [8.577, 3.711, 20.824], [8.366, 6.265, 15.066], [8.635, 5.627, 21.927], [4.788, 6.456, 15.974], [5.054, 8.569, 19.134], [6.876, 7.808, 23.158], [8.898, 8.394, 17.744], [6.939, 2.258, 20.663], [5.124, 2.661, 22.604], [10.197, 2.113, 20.646], [7.319, 10.821, 15.909], [6.895, 7.645, 19.562], [5.103, 7.876, 17.241], [5.136, 2.377, 18.72], [3.367, 1.326, 22.437], [6.868, 1.325, 22.449], [5.123, 9.062, 23.024], [3.506, 10.011, 19.151], [3.396, 4.668, 20.272], [-0.191, 9.961, 19.674], [6.429, 10.147, 18.837], [3.378, 10.248, 23.74], [1.383, 8.042, 17.391], [8.626, 2.657, 22.62], [-0.148, 1.381, 18.77], [1.565, 1.035, 15.974], [3.251, 1.507, 18.687], [3.386, 6.62, 21.42], [4.585, 4.642, 16.586], [1.625, 2.661, 22.602], [8.864, 3.078, 18.686], [1.615, 8.155, 21.223], [-0.226, 6.723, 17.613], [3.434, 2.17, 20.645], [9.32, 4.375, 15.019], [8.634, 10.942, 18.007], [1.638, 3.746, 20.867], [5.136, 5.634, 21.917], [2.896, 2.145, 16.813], [-0.135, 1.323, 22.447], [5.117, 8.154, 21.218], [3.376, 7.806, 23.161], [7.371, 3.198, 16.506], [-0.128, 10.243, 23.749], [7.855, 8.232, 15.293], [6.7, 1.526, 17.636], [6.866, 10.246, 23.749], [0.113, 7.229, 19.495], [1.635, 5.631, 21.919], [-0.124, 7.802, 23.167], [-0.114, 10.008, 15.533], [6.891, 6.618, 21.42], [-0.168, 7.019, 15.529], [8.51, 5.709, 17.124], [8.382, 6.554, 13.111], [5.125, 10.726, 21.888], [5.634, 3.464, 15.278], [1.447, 10.805, 17.969], [1.561, 8.265, 15.299], [8.278, 9.249, 19.444], [5.206, 3.618, 20.761], [1.622, 9.057, 23.029], [3.307, 7.432, 19.495], [6.865, 4.758, 20.301], [-0.118, 4.672, 20.435], [8.629, 8.15, 21.222], [8.62, 10.721, 21.903], [1.637, 8.897, 19.229], [8.67, 9.62, 16.235], [6.316, 5.662, 14.891], [1.223, 4.971, 14.95], [-0.161, 2.195, 16.625], [2.696, 4.389, 17.836], [0.737, 8.165, 10.723], [3.875, 3.623, 13.957], [10.391, 10.144, 12.456], [9.273, 3.848, 16.924], [9.78, 2.356, 14.162], [4.972, 10.207, 15.276], [3.014, 6.854, 15.202], [2.627, 9.951, 15.353], [3.209, 8.264, 10.153], [5.349, 1.742, 16.106], [5.045, 4.828, 12.422]]}, "run_times": ["melt and quench of 2 cells with the learned potential PET-MAD, 64 runs (160 atoms): 1,994 to 6,026 s each on 4 vCPUs (AMD EPYC, Intel Xeon).", "r²SCAN relaxation, 127 runs (160 atoms): 106 to 1,113 s each on 16 vCPUs (AMD EPYC, Intel Xeon).", "HSE06 single point, 4 runs (160 atoms): 590 to 739 s each on 16 vCPUs (AMD EPYC, Intel Xeon)."]}